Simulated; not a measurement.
{"formula": "SrIrO3", "space_group": "C2/c", "property": "optical response and colour of a metal", "method": {"name": "r²SCAN", "program": "dft", "known_error": "In our tests on 21 metals, its reflectance near 633 nm missed the measured one by 4 percentage points in the median, but by 19 to 28 in copper, TiN and AuAl₂, and in an earlier test by 38 in VN."}, "notes": ["The spectrum is that of independent particles, without local fields or spin–orbit coupling. The free electrons' damping isn't calculated, but taken as 0.1 eV. The transitions between bands are smeared by 0.1 eV, and their lifetimes, which would smooth peaks and dips, are left out.", "A reflectance is a flat surface's at normal incidence, and the colour is that of its mirror reflection in daylight. They and ε are means over polarisations. The film is free-standing and has that mean ε, and the sunlight is AM1.5G. The sphere is far smaller than the wavelength, and a value for a range is a mean over photon energy. The dip is the lowest clear local minimum from 390 to 750 nm, and its place is only rough.", "The lowest plasmon is taken as the first energy at which ε₁ rises through zero with an ε₂ under 2, or under 5 if that zero is sharp. The strongest peak of energy loss can lie far higher.", "The remaining notes are on the crystal's structure and ground state.", "A crystal with this formula and space group has been made, but this one began from another, predicted structure, and needn't have the same arrangement of atoms."], "caution": "Some of these results are doubtful; see the notes after them.", "structure": {"cell": {"a": 5.728, "b": 9.398, "c": 5.135, "beta": 102.54}, "sites": [["Sr", "4e", 0, 0.3334, 0.25], ["Ir", "4a", 0, 0, 0], ["O", "4e", 0, 0.8354, 0.25], ["O", "8f", 0.2479, 0.078, 0.3118]], "relaxed_in": "r²SCAN", "starting_structure": "a calculated one from the Alexandria database"}, "values": {"unscreened_plasma_energy_of_free_electrons_eV": 2.89, "least_unscreened_plasma_energy_over_polarisations_eV": 0.75, "polarisation_of_plasmon_and_onset": "in the direction in which the crystal conducts best", "lowest_plasmon_eV": 1.94, "interband_onset_eV": null, "width_of_clear_window_above_plasmon_eV": 1.59, "reflectance_percent": {"450 nm": 15, "550 nm": 11, "633 nm": 14, "650 nm": 20}, "permittivity_at_633_nm": {"ε1": 3.2, "ε2": 0.23}, "dip_in_reflectance": {"wavelength_nm": 590, "reflectance_percent": 10}, "interband_ε2": {"0.5 eV": 4.0, "0.75 eV": 0.16, "1 eV": 0.05, "1.25 eV": 0.16, "1.5 eV": 0.18, "2 eV": 0.12, "3 eV": 0.48, "5 eV": 2.0}, "colour_CIELAB": {"L*": 40, "a*": 5, "b*": -8, "C*": 10}, "sunlight_absorbed_by_an_opaque_piece_percent": 72, "daylight_through_a_10_nm_film_percent": 95, "width_of_hyperbolic_range_eV": 1.15, "absorption_of_a_small_sphere_in_water_um2_per_um3": {"400 to 700 nm": 1.9, "700 to 1350 nm": 14}, "mean_interband_ε2_from_800_to_2500_nm": 0.41}, "ground_state": {"method": "r²SCAN", "program": "dft", "energy_above_hull_meV_per_atom": 79, "magnetic_order": "none"}, "notes_on_the_results": {"notes": ["The free electrons' plasma energy is 2.89 eV (4.8 along c, 1.3 along b and 0.8 perpendicular to the bc plane). The plasmon is given for light polarised in the direction in which the crystal conducts best. With the transitions between bands, the lowest plasmon lies at 1.94 eV, where that polarisation's ε₁ rises through zero and ε₂, with the free electrons' part, is 0.48.", "Up to 8 eV, the mean ε₂ of the transitions between bands has a local peak of 9.9 at 6.1 eV. For light polarised in the direction in which the crystal conducts best, the ε₂ of the transitions between bands is already over 1 at 0.3 eV, the lowest energy that is looked at, so no onset is given. But it falls under 1 higher up. Counting only energies below 5 eV, it stays there longest from 0.54 eV, and that stretch ends at 3.53 eV. It stays under 1 from the plasmon up to 3.53 eV, which is a clear window of 1.59 eV.", "Between 0.5 and 5 eV, a small sphere of it in water absorbs with its most prominent peak at 1.56 eV, where its cross-section for each volume is 59 μm² per μm³ and ε is −3.4 + 0.93i for the polarisation that absorbs most. The sphere's plasmon needs ε₁ near −3.5 and a small ε₂.", "From 0.71 eV to 1.86 eV the crystal is hyperbolic: ε₁ is negative for one polarisation and positive for another, and in both larger in size than ε₂. The loss matters least at 1.01 eV, where ε is −16 + 2.3i along c and 3.4 + 0.09i perpendicular to the bc plane. Its lower end is set by the positive ε₁, and just beyond it ε is 0.50 + 0.53i perpendicular to the bc plane. Its upper end is set by the negative ε₁, and just beyond it ε is −0.50 + 0.54i along c.", "Its free electrons move almost only along one direction. Such a metal often opens a gap by a Peierls distortion, which needs a larger cell or less symmetry than the relaxation allows.", "The remaining notes are on the crystal's structure and ground state.", "The crystal lies 79 meV per atom above another structure of this formula, one built by analogy with a form of CaIrO₃, in space group Cmcm."]}, "run_times": {"this_property": ["r²SCAN single point with independent-particle optics (10 atoms, 480 k-points, 240-point k-mesh for the optics, 109 bands, k·p interpolation between the k-points): 29 s on 16 vCPUs (AMD EPYC)."]}}